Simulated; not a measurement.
{"material": "amorphous SiO₂/largely crystalline HfO₂ with an oxide layer of 75% Al and 25% Y", "family": "dipole layers between amorphous silica and largely crystalline hafnia", "design": {"dopant": "Al", "codopant": "Y", "share": 25}, "added_cations_1e14_per_cm2": {"Al": 5.44, "Y": 1.81}, "method": "Learned potentials made this structure. NEP89 quenched the two films, and PET-MAD relaxed them, and then, with every mass set to 25 u, melted the middle of the stack at 5000 K, held it at 3200 K for 4.5 ps, cooled it to 1400 K in 9 ps and then to 100 K, and relaxed it. r²SCAN at 500 eV (PAW, Γ point, dipole correction) then relaxed it for up to 12 steps, towards 0.12 eV/Å. Atoms tagged 0 stayed where the potentials put them, and those tagged 2 moved as one body. The undoped stacks' and crystalline oxides' values were calculated beforehand in the DFT code, with the same PAW files. A threshold shift is the vacuum step of a blank, which is the same stack with a layer of HfO₂, less this stack's.", "check_against_measurements": "This method missed its check: for six elements, differences between mean shifts were 0.32 V off, where 0.25 was allowed and predicting no change gives 0.44. That supports a large change's direction, and not its size. The other quantities are unchecked. Measured with Al alone, in other stacks: +40 mV for each 10¹⁴/cm² (Suarez-Segovia et al., IEEE Electron Device Letters), and +0.12 V for 0.56 nm of its oxide (Zheng et al., IEEE Transactions on Electron Devices, 2022). Measured with Y alone, in other stacks: −0.14 V for 0.1 nm of its oxide, and −0.22 V for 0.7 nm (Zheng et al., IEEE Transactions on Electron Devices, 2022).", "limits": "There is no silicon channel, gate metal or fixed charge, and the layer was put at the interface by hand. The potentials have no explicit long-range electrostatics. PET-MAD's energies favour large dipoles more than r²SCAN's do, so it probably exaggerates differences between layers. The slab's free faces can set its gap. The melt's height is fixed by an assumed volume for each oxide, which the added thickness mostly repeats.", "note": "This is one small glass. Its step scatters from glass to glass by 0.6 to 1.2 V, depending on the layer, so only the mean of many is a prediction. A state's shares are as the DFT code divides it among the atoms, and another division would give other shares.", "zero_of_the_shifts": "The blank only adds HfO₂ to HfO₂, which should shift nothing, yet its vacuum step lies 0.26 ± 0.05 V from that of the stack with no layer, for an unknown cause. So the zero of these shifts is unsure by about that much, and those from the blank were mostly more negative than the measured ones. This layer's mean shift is negative from the blank and positive from the stack with no layer, so the calculation doesn't show which way it moves a threshold.", "threshold_shift_of_all_cells_V": {"mean": -0.074, "standard_error": 0.081, "cells": 128, "mean_from_the_stack_with_no_layer": 0.19}, "r2SCAN": {"vacuum_step_hafnia_less_silica_eV": -3.251, "slab_gap_eV": 2.093, "highest_filled_state_shares": {"O": 0.93, "Si": 0.07, "Hf": 0.0, "Al": 0.0, "Y": 0.0}, "lowest_empty_state_shares": {"O": 0.4, "Si": 0.0, "Hf": 0.6, "Al": 0.0, "Y": 0.0}, "threshold_shift_V": 1.658, "largest_force_left_eV_per_angstrom": 0.051, "dopants": {"Al": {"effective_coordination_number": 4.33, "oxygen_bond_angstrom": 1.805, "share_of_its_oxygens_on_Si": 0.32, "share_of_its_oxygens_on_Hf": 0.73}, "Y": {"effective_coordination_number": 5.51, "oxygen_bond_angstrom": 2.266, "share_of_its_oxygens_on_Si": 0.27, "share_of_its_oxygens_on_Hf": 0.64}}, "Si_O_Si_bridges": 40, "oxygens_on_one_Si": 15, "O_O_bonds": 0}, "structure_from_the_learned_potentials": {"cell_angstrom": [10.5, 10.5, 28.0], "elements": "O O O Si O Si O Si O O O Si Si O Si O Si O O Si O O O Si Si O O O Si Si O Si O Si O Si O Si O Si O O Si O Si O O O O Si O O O O O O O O O O Si O Si O Si O O O O O Si O O O O O Hf O Hf Hf Hf Hf O O O O Hf O O Hf O O Hf O O Hf O O Hf O O O Hf O O O O Hf O Hf Hf O O O Hf O Hf O Hf O Hf O O Hf O O O O O O O O O O Hf Hf O Hf O Hf O O Hf O Al Y O O O O O Al Al O O Al O O O Y Al O O Al", "tags": "00010110010111000001011011011100011010101001101101001010110000110101000111112111221121212222221222112111212122122211121211122221211211212212211211111111111111111111", "positions_angstrom": [[5.747, 2.725, 7.354], [1.735, 3.892, 5.385], [0.318, 4.396, 7.531], [6.427, 2.881, 8.86], [6.294, 5.914, 7.214], [4.678, 3.138, 11.129], [1.453, 4.549, 13.042], [0.259, 4.372, 5.904], [9.318, 0.576, 5.123], [10.192, 1.352, 14.129], [5.131, 6.697, 5.118], [0.603, 10.182, 10.75], [10.469, 5.383, 8.766], [2.634, 5.137, 15.438], [8.843, 1.992, 5.783], [10.344, 5.91, 5.501], [7.461, 5.685, 8.316], [9.013, 8.357, 5.763], [1.593, 8.544, 7.487], [6.767, 8.109, 10.363], [6.5, 4.325, 5.163], [5.452, 8.79, 9.652], [10.453, 10.08, 12.256], [5.953, 2.95, 5.764], [1.499, 8.014, 9.011], [6.507, 7.55, 11.859], [3.918, 0.04, 8.35], [9.467, 5.16, 9.879], [1.392, 5.363, 14.41], [4.179, 8.912, 8.713], [9.634, 3.344, 5.294], [9.035, 6.769, 5.965], [1.346, 0.962, 8.156], [2.463, 3.343, 12.663], [5.795, 3.548, 12.229], [6.416, 5.857, 5.584], [0.429, 8.759, 9.937], [2.049, 9.017, 6.005], [6.994, 1.556, 9.695], [10.226, 0.905, 8.186], [7.172, 6.799, 9.475], [4.352, 7.884, 7.456], [3.193, 3.701, 6.113], [1.153, 6.446, 8.85], [5.523, 7.513, 13.183], [0.735, 9.336, 5.147], [2.984, 8.244, 9.587], [3.261, 3.947, 11.386], [9.304, 1.963, 7.352], [7.215, 0.412, 10.94], [8.743, 6.346, 7.538], [9.842, 10.011, 7.46], [0.276, 4.433, 15.312], [4.4, 3.028, 5.2], [7.76, 9.438, 10.361], [3.531, 5.275, 6.594], [5.197, 3.529, 9.66], [4.183, 1.636, 11.231], [7.236, 1.981, 5.448], [2.794, 10.474, 6.112], [9.833, 9.723, 5.86], [7.792, 6.409, 5.01], [9.281, 0.314, 13.148], [8.273, 1.002, 12.081], [3.943, 6.858, 6.22], [10.146, 0.726, 9.83], [7.516, 4.09, 8.633], [0.991, 6.856, 14.197], [2.828, 7.73, 5.407], [3.059, 2.506, 7.235], [2.815, 0.906, 7.465], [5.922, 10.49, 11.785], [1.972, 7.907, 19.136], [2.068, 0.504, 18.956], [0.618, 5.504, 17.64], [10.327, 8.263, 17.186], [0.272, 5.796, 22.56], [5.094, 5.994, 13.562], [9.212, 4.797, 16.738], [0.337, 1.758, 18.86], [2.023, 8.46, 21.455], [7.271, 5.796, 22.56], [8.665, 3.103, 15.484], [3.79, 0.489, 16.963], [7.273, 7.048, 20.976], [5.403, 0.568, 18.965], [9.022, 8.459, 21.458], [5.421, 3.072, 19.323], [7.27, 4.324, 21.172], [5.519, 3.209, 21.462], [0.271, 9.575, 21.172], [9.02, 4.648, 22.987], [7.273, 0.544, 22.566], [7.27, 1.798, 20.984], [8.785, 6.388, 15.611], [0.272, 0.543, 22.566], [5.526, 9.897, 22.987], [2.022, 4.646, 22.99], [3.937, 10.368, 12.096], [3.855, 3.028, 17.16], [7.274, 9.577, 21.169], [5.641, 8.357, 19.278], [7.169, 6.976, 18.813], [6.531, 5.942, 16.945], [5.517, 1.84, 22.938], [8.745, 9.714, 14.174], [2.02, 7.088, 22.928], [1.987, 4.108, 16.98], [5.522, 7.091, 22.93], [3.77, 5.796, 22.558], [5.329, 4.466, 17.734], [3.768, 4.323, 21.17], [9.02, 9.895, 22.99], [9.023, 1.838, 22.938], [4.123, 1.876, 15.345], [8.933, 8.324, 19.323], [5.62, 9.902, 17.375], [2.019, 1.836, 22.941], [0.087, 7.028, 18.781], [5.519, 4.65, 22.984], [3.664, 1.666, 18.801], [4.056, 8.465, 17.315], [10.254, 0.15, 17.901], [2.019, 3.206, 21.465], [0.271, 7.048, 20.975], [3.772, 7.049, 20.974], [2.024, 9.894, 22.985], [7.125, 3.275, 17.457], [9.024, 7.089, 22.932], [7.406, 8.369, 17.141], [3.454, 5.422, 17.919], [0.271, 1.796, 20.983], [8.824, 5.79, 18.55], [9.008, 2.607, 19.388], [9.02, 3.208, 21.464], [3.907, 7.15, 18.82], [3.769, 1.797, 20.983], [5.524, 8.46, 21.456], [0.091, 2.972, 17.222], [3.774, 0.543, 22.565], [3.776, 9.576, 21.171], [2.035, 3.067, 19.173], [7.173, 1.845, 18.926], [0.272, 4.323, 21.173], [10.425, 2.606, 15.359], [1.943, 9.616, 17.212], [1.721, 1.945, 12.726], [2.175, 10.323, 11.071], [1.256, 9.884, 15.168], [3.459, 0.531, 14.026], [3.665, 3.292, 13.844], [8.947, 9.434, 17.839], [7.047, 2.541, 15.797], [4.306, 8.518, 12.861], [1.812, 2.16, 15.544], [5.163, 4.303, 13.64], [5.575, 5.787, 19.241], [7.643, 0.178, 17.959], [5.715, 3.523, 15.197], [10.212, 8.323, 14.865], [7.183, 7.14, 15.789], [6.36, 7.942, 14.548], [6.036, 1.055, 15.943], [1.579, 0.859, 14.15]]}, "structure_after_r2SCAN": {"cell_angstrom": [10.5, 10.5, 28.0], "elements": "O O O Si O Si O Si O O O Si Si O Si O Si O O Si O O O Si Si O O O Si Si O Si O Si O Si O Si O Si O O Si O Si O O O O Si O O O O O O O O O O Si O Si O Si O O O O O Si O O O O O Hf O Hf Hf Hf Hf O O O O Hf O O Hf O O Hf O O Hf O O Hf O O O Hf O O O O Hf O Hf Hf O O O Hf O Hf O Hf O Hf O O Hf O O O O O O O O O O Hf Hf O Hf O Hf O O Hf O Al Y O O O O O Al Al O O Al O O O Y Al O O Al", "tags": "00010110010111000001011011011100011010101001101101001010110000110101000111112111221121212222221222112111212122122211121211122221211211212212211211111111111111111111", "positions_angstrom": [[5.747, 2.725, 7.354], [1.735, 3.892, 5.385], [0.318, 4.396, 7.531], [6.329, 2.994, 8.824], [6.294, 5.914, 7.214], [4.336, 3.464, 10.849], [0.953, 5.065, 12.451], [0.259, 4.372, 5.904], [9.318, 0.576, 5.123], [9.741, 1.946, 13.753], [5.131, 6.697, 5.118], [0.255, 10.24, 10.776], [10.469, 5.371, 8.775], [1.949, 5.952, 14.846], [8.843, 1.992, 5.783], [10.344, 5.91, 5.501], [7.461, 5.685, 8.316], [9.013, 8.357, 5.763], [1.593, 8.544, 7.487], [6.708, 8.182, 10.271], [6.5, 4.325, 5.163], [5.462, 8.827, 9.492], [9.923, 10.262, 12.24], [5.953, 2.95, 5.764], [1.424, 8.087, 9.034], [6.243, 7.738, 11.752], [3.918, 0.04, 8.35], [9.534, 5.055, 9.925], [0.734, 5.972, 13.739], [4.124, 8.925, 8.675], [9.634, 3.344, 5.294], [9.035, 6.769, 5.965], [1.346, 0.962, 8.156], [1.98, 3.857, 12.186], [5.316, 3.928, 12.06], [6.416, 5.857, 5.584], [0.306, 8.819, 9.951], [2.049, 9.017, 6.005], [6.755, 1.613, 9.565], [10.226, 0.905, 8.186], [7.21, 6.832, 9.491], [4.352, 7.884, 7.456], [3.193, 3.701, 6.113], [1.075, 6.518, 8.876], [5.082, 7.993, 12.882], [0.735, 9.336, 5.147], [2.908, 8.375, 9.613], [2.912, 4.309, 10.938], [9.304, 1.963, 7.352], [6.912, 0.536, 10.805], [8.743, 6.346, 7.538], [9.842, 10.011, 7.46], [-0.337, 5.095, 14.738], [4.4, 3.028, 5.2], [7.622, 9.575, 10.39], [3.531, 5.275, 6.594], [5.115, 3.81, 9.496], [3.848, 1.959, 10.905], [7.236, 1.981, 5.448], [2.794, 10.474, 6.112], [9.833, 9.723, 5.86], [7.792, 6.409, 5.01], [8.824, 0.779, 13.008], [7.867, 1.349, 11.88], [3.943, 6.858, 6.22], [9.966, 0.797, 9.792], [7.516, 4.09, 8.633], [0.238, 7.399, 13.358], [2.828, 7.73, 5.407], [3.059, 2.506, 7.235], [2.815, 0.906, 7.465], [5.583, 10.7, 11.609], [1.322, 8.748, 18.678], [1.405, 1.392, 18.574], [-0.028, 6.341, 17.104], [9.735, 9.078, 16.748], [-0.394, 6.709, 22.09], [4.628, 6.534, 13.392], [8.611, 5.516, 16.307], [-0.3, 2.623, 18.406], [1.357, 9.373, 20.985], [6.604, 6.71, 22.09], [8.103, 3.73, 15.07], [3.169, 1.306, 16.645], [6.606, 7.962, 20.506], [4.767, 1.453, 18.589], [8.355, 9.373, 20.988], [4.78, 3.966, 18.843], [6.603, 5.238, 20.702], [4.852, 4.122, 20.992], [-0.396, 10.488, 20.702], [8.353, 5.562, 22.517], [6.606, 1.457, 22.096], [6.603, 2.711, 20.514], [8.256, 7.128, 15.212], [-0.395, 1.456, 22.096], [4.86, 10.81, 22.518], [1.355, 5.56, 22.52], [3.591, 10.781, 11.939], [3.195, 3.876, 16.726], [6.608, 10.49, 20.699], [5.006, 9.233, 18.815], [6.553, 7.814, 18.351], [5.96, 6.774, 16.507], [4.85, 2.754, 22.468], [8.244, 10.376, 14.201], [1.353, 8.002, 22.458], [1.38, 4.994, 16.438], [4.855, 8.005, 22.46], [3.104, 6.709, 22.088], [4.707, 5.315, 17.223], [3.101, 5.236, 20.7], [8.353, 10.808, 22.52], [8.356, 2.752, 22.468], [3.534, 2.6, 15.002], [8.312, 9.182, 18.857], [4.991, 10.709, 17.045], [1.352, 2.75, 22.471], [-0.568, 7.847, 18.306], [4.852, 5.564, 22.514], [3.014, 2.546, 18.374], [3.418, 9.295, 16.881], [9.63, 1.019, 17.405], [1.353, 4.119, 20.995], [-0.396, 7.961, 20.505], [3.105, 7.962, 20.505], [1.357, 10.807, 22.515], [6.57, 4.139, 17.013], [8.357, 8.003, 22.462], [6.828, 9.187, 16.722], [2.828, 6.299, 17.352], [-0.395, 2.709, 20.513], [8.199, 6.61, 18.111], [8.367, 3.489, 18.921], [8.353, 4.121, 20.994], [3.261, 7.981, 18.342], [3.102, 2.71, 20.513], [4.858, 9.373, 20.986], [-0.47, 3.803, 16.754], [3.107, 1.457, 22.096], [3.109, 10.489, 20.702], [1.377, 3.952, 18.761], [6.53, 2.701, 18.473], [-0.395, 5.236, 20.703], [9.878, 3.276, 14.914], [1.294, 10.457, 16.85], [1.272, 2.45, 12.295], [1.753, 10.534, 11.226], [0.82, 10.492, 14.767], [3.038, 1.141, 13.754], [3.076, 3.935, 13.469], [8.338, 10.275, 17.32], [6.474, 3.264, 15.409], [3.82, 8.86, 12.437], [1.246, 2.812, 15.126], [4.611, 4.872, 13.297], [4.914, 6.653, 18.748], [7.029, 0.994, 17.612], [5.093, 4.224, 14.906], [9.812, 8.91, 14.396], [6.691, 7.952, 15.378], [5.784, 8.691, 14.182], [5.459, 1.802, 15.626], [1.124, 1.458, 13.759]]}, "run_times": ["melt and quench of 2 cells with the learned potential PET-MAD, 64 runs (164 atoms): 2,008 to 5,995 s each on 4 vCPUs (AMD EPYC, Intel Xeon).", "r²SCAN relaxation, 128 runs (164 atoms): 88 to 833 s each on 16 vCPUs (AMD EPYC, Intel Xeon).", "HSE06 single point, 4 runs (164 atoms): 411 to 614 s each on 16 vCPUs (AMD EPYC)."]}